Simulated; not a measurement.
{"formula": "Ti2Cr3Si", "space_group": "R-3m", "property": "relaxed structure and formation energy", "method": {"name": "r²SCAN", "program": "dft", "known_error": "On alloys and other crystals with few anions or none in our tests, it missed measured formation enthalpies by 0.05 eV per atom and volumes by 1.5% on average. Its competing phases and elements may have used any of our builds. Put on one zero, their energies agreed within 0.13 meV per atom in nine of ten, but about one magnetic run in fifty ended in another state."}, "notes": ["A learned potential took the relaxation's first steps, and DFT finished it. No distortion of lower symmetry was looked for, except any that an order of spins or orbitals brings, so the crystal may be unstable against one.", "The hull is built from a list of measured and predicted phases of these elements, in the same method. Most of those were relaxed by a learned potential and then loosely by DFT, which in a few left the potential's cell as it was.", "In our tests the cohesive energies of 22 transition metals missed by 0.4 eV per atom on average, and a compound carries its elements' errors in proportion.", "The states at the Fermi level are averaged over about 0.1 eV.", "The formation energy is relative to ω-Ti (lower in r²SCAN than its usual form), antiferromagnetic bcc Cr and diamond Si.", "r²SCAN puts the magnetic metals Cr, Fe and Co too low in energy beside many of their compounds, so one that has been made can seem unstable, most of all where that element is among its competing phases. In our tests, the formation energies of CoSb, Co₂P, Zr₂Co, HfCo₂, FeGe, FeSi and Cr₃Si lay about 0.1 to 0.2 eV per atom above measured ones, but those of Pt's alloys with Cr or Fe (CrPt₃, FePt, FePt₃ and Fe₃Pt) lay about as far below."], "values": {"formation_energy_eV_per_atom": -0.189, "energy_above_hull_meV_per_atom": 168, "cohesive_energy_eV_per_atom": 4.27, "band_gap_eV": 0.0, "states_at_fermi_level_per_eV_per_atom": 0.94, "unenhanced_sommerfeld_coefficient_mJ_per_K2_per_mol_of_atoms": 2.22, "density_g_per_cm3": 5.86, "volume_Å3_per_atom": 13.22, "magnetic_order": "none", "dimensions_of_bonding": 3, "is_polar": false, "nearest_neighbours_Å": {"Cr–Cr": 2.37, "Cr–Si": 2.45, "Ti–Si": 2.79}, "neighbours": {"Ti": "3 Si at 2.79 Å, 9 Cr (6 at 2.80 and 3 at 2.92 Å) and 4 Ti (3 at 2.94 and 1 at 2.99 Å)", "Cr": "4 Cr at 2.37 Å, 2 Si at 2.45 Å and 6 Ti (4 at 2.80 and 2 at 2.92 Å) [icosahedron]", "Si": "6 Cr at 2.45 Å and 6 Ti at 2.79 Å [icosahedron]"}, "lowest_mixture_of_other_formulas": [{"formula": "Ti2Si", "space_group": "I4/mcm", "share_of_atoms": 0.5, "formation_energy_eV_per_atom": -0.714, "structure_is_by_analogy": true}, {"formula": "Cr", "share_of_atoms": 0.5}], "energy_above_that_mixture_meV_per_atom": 168}, "structure": {"cell": {"a": 4.744, "c": 12.212}, "sites": [["Ti", "6c", 0, 0, 0.3775], ["Cr", "9d", 0.5, 0, 0.5], ["Si", "3a", 0, 0, 0]], "relaxed_in": "r²SCAN", "before_relaxation": {"source": "a calculated one from the Alexandria database", "space_group": "R-3m", "cell": {"a": 4.771, "c": 12.243}, "sites": [["Ti", "6c", 0, 0, 0.3772], ["Cr", "9d", 0.5, 0, 0.5], ["Si", "3a", 0, 0, 0]]}}, "notes_on_the_results": {"notes": ["Another structure of this formula, one from the Materials Project in space group P6_3/mmc, lies 27 meV per atom below the crystal. That structure has a formation energy of −0.217 eV per atom and 13.2 Å³ per atom, and is listed with 12 atoms in its primitive cell. On its own mesh of k-points, that structure's gap is zero in r²SCAN.", "No lower state came from starting with parallel or opposed spins. The first, coarse run had moments, which died in the relaxation."]}, "run_times": {"relaxation_and_ground_state": ["The learned potential PET-OMat, first guess at the structure, which DFT may not use (6 atoms): 10 s on 4 vCPUs (Intel Xeon).", "r²SCAN single point, 19 runs: from 10 s (6 atoms, 432 k-points, spin-polarised, light settings) to 65 s (12 atoms, 196 k-points, spin-polarised, light settings) on 4 vCPUs, summing to 6.9 min.", "r²SCAN single point, 9 runs (12 atoms, spin-polarised, light settings): from 11 s (196 k-points) to 36 s (256 k-points) on 16 vCPUs, summing to 2.8 min.", "r²SCAN relaxation, 6 runs (spin-polarised): from 12 s (6 atoms, 8×8×8 k-mesh, 6 steps) to 43 s (12 atoms, 256 k-points, 14 steps) on 16 vCPUs (AMD EPYC), summing to 2.3 min.", "r²SCAN single point, 2 runs (6 atoms, spin-polarised, light settings): 44 s (392 k-points) and 45 s (7×7×7 k-mesh) on 4 vCPUs (Intel Xeon).", "r²SCAN single point with band energies (6 atoms, 9×9×9 k-mesh, bands at 288 k-points): 33 s on 4 vCPUs (Intel Xeon).", "Together these used 2.0 vCPU-hours."]}}